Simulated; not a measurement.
{"defect": "interstitial H", "place": "7.6 Å into the amorphous HfSiO₄ from interface 2, the lower (001) face of Si under HfSiO₄", "stack": "HfSiO₄ on Si(001)", "series": ["interstitial H in a stack of HfSiO₄ on Si(001), by its depth at interface 2, the lower (001) face of Si under HfSiO₄"], "model": "The clean cell has 234 atoms and is 10.9 × 10.9 Å in the plane. It repeats 17 Å of Si and 16 Å of amorphous HfSiO₄, with no vacuum. The cell is a periodic stack of 17 Å of Si(001), at its own r²SCAN lattice in the plane, and 16 Å of amorphous HfSiO₄, of about 5.5 g/cm³. The channel's two faces have 24 Si–O and 4 Si–H bonds, and 2 Si–Si between their own atoms. The film has just enough oxygen to close every shell. The learned potentials NEP89 and PET-MAD melted the film and cooled it over about 160 ps, with restraints that kept the faces' chosen bonds, the layers and a small dipole, and kept it from crystallising. It was chosen from several such quenches for a clean gap and a weak field in the channel, in r²SCAN. r²SCAN made and undid 24 defects in it, to let it settle, and relaxed its atoms and its period. A real interface has many local structures, and this is only one model.", "method": "Plane-wave PAW DFT in our DFT code, with waves that fade out about a cutoff of 510 eV and end at 561, the one k-point (¼, ¼, ¼) and 0.01 eV of Gaussian smearing. The meta-GGA r²SCAN and the screened hybrid HSE06 each relaxed all the atoms, at a fixed lattice. The learned potential PET-MAD, which knows no charge, relaxed 72 starts near this site and proposed 20 forms. Rough neutral single points, and then the relaxed states' orbitals, suggested which charges could be stable with the Fermi level between about -1.6 and 2.7 eV on HSE06's scale below. No charge past ±4 was tried, nor past ±2 in a cell that differs from the clean one only by an O atom or an added H. r²SCAN relaxed the likeliest forms, and some that were built by rule, with the charge +1, 0 or −1. In each charge that it held, it also relaxed any new form among the lowest two that another learned potential found from those forms and 32 or more distortions. That search had two rounds, whose starts and forms are counted together, repeats included. The second had more and other distortions, and handed up to twice as many forms to r²SCAN. HSE06 relaxed the lowest of them and further starts, with the charge +1 or −1. Each charge's lowest state was then solved again, in every functional, with a free spin and a search for lower electronic states. A charge counts only if it stays at the defect. Its periodic images are removed by this study's own solution of Komsa and Pasquarello's model, with a Gaussian charge and a fitted dipole between layers of calculated permittivity, lined up at the far atoms. As a check, HSE06 relaxed each state again in a cell of twice the area, without that search. A layer's band edges are calculated apart, in the same functional on a k-mesh, and lined up by the potential at its inner atoms. They are the bulk material's, and lack a thin layer's confinement, though a monolayer's are those of the lone sheet. A crystal's have r²SCAN's shift from spin–orbit coupling, which nothing else has, and a glass's lie in the tails of its bands. No energy has vibrations or temperature.", "known_errors": "Against 10 measured levels of dangling bonds at Si and SiC under SiO₂, HSE06 was 0.58 eV off on average (28% of the gap). That failed our check, as it did no better between like cases than predicting no change. On Si its +1/0 levels were on average 0.31 eV too low (28%), and its 0/−1 levels 0.13 eV too high (12%). On SiC those of a C adatom over a second-layer C, which may not be the measured centre, were 2.01 eV too high (62%). Against 46 measured levels of main-group defects in bulk crystals, placed in the middle of such stacks' channels, HSE06 gave a value for 43, and was 0.13 eV off on average (7% of the gap). That missed our marks, but beat predicting no change between like cases. Against 24 measured levels of transition metals placed likewise, HSE06 was 0.18 eV off on average (13% of the gap). That passed our check. Against 9 measured levels in insulators, which are less surely assigned, HSE06 gave a value for 7, and was 0.54 eV off on average (8% of the insulator's calculated gap), mostly too low. That missed our marks, but beat predicting no change between like cases. Against 36 measured valence offsets at insulators, HSE06 was 0.73 eV off on average (36% of their size), mostly too low. That missed our marks, but beat predicting no change between like cases. HSE06's isotropic hyperfine couplings were a median of 22% from 9 measured ones. That missed our marks, but beat predicting no change between like cases. A 4×4 k-mesh moved r²SCAN's formation energies of seven defects by up to 0.03 eV (about 1%) in a stack on Si that is 12 Å wide, and a Si vacancy's by 0.18 eV (about 5%) in one of 11 Å. The search for forms had one round unless the method says two, and it can miss a lower one, above all in a glass. After one round, a harder search put some charge over 0.1 eV lower in r²SCAN in 18 of 70 random defects, by 0.55 eV on average (19% of those formation energies) and up to 1.3. After two, a third round did so in 8 of 50 others, by 0.47 eV on average (23% of those formation energies) and up to 1.0. A state with fewer than two unpaired electrons had our DFT code's light search for lower electronic states, and its standard one lowered none of 180 such states. In 139 defects, VASP's r²SCAN levels on the same structures differed by 0.02 eV on average (0.8% of the first layer's HSE06 gap).", "notes": ["The defect may have further levels in its own layer's wider gap, since a charge whose orbital lies in the bands of Si can't be kept on it here."], "conventions": "Edges, levels and orbitals count from each functional's own valence edge of Si, where that layer comes nearest to the defect. A formation energy has the Fermi level there, and exchanges atoms with H₂ molecules. Atoms keep their numbers in the clean stack. The near atoms' places count from the defect's centre, with z across the layers. Each is at its periodic image nearest that, so a bond may cross the cell's edge. An IAO charge is an atom's charge in our DFT code's intrinsic atomic orbitals. A distortion includes any shift of whole layers against each other, which so small a cell can exaggerate.", "band_edges_eV": {"HSE06": {"Si": {"valence": 0.0, "conduction": 1.13}, "amorphous HfSiO₄": {"valence": -3.14, "conduction": 2.76}}, "HISS": {"Si": {"valence": 0.0, "conduction": 1.41}, "amorphous HfSiO₄": {"valence": -3.58, "conduction": 3.16}}, "TASK": {"Si": {"valence": 0.0, "conduction": 1.0}, "amorphous HfSiO₄": {"valence": -2.9, "conduction": 2.82}}, "r²SCAN": {"Si": {"valence": 0.0, "conduction": 0.76}, "amorphous HfSiO₄": {"valence": -2.6, "conduction": 2.15}}, "G₀W₀ from HSE06, in the bulk crystal, on HSE06's scale, with no like correction to the defect's levels": {"known_error": "G₀W₀'s edges aren't shown to be better than the hybrids'. It has no vertex terms or vibrations, its gap of Si is 1.41 eV, or 26% over the 1.12 measured at room temperature, and a start from r²SCAN made seven crystals' gaps 6 to 15% narrower.", "Si": {"valence": -0.55, "conduction": 0.86}}}, "lowest held charges as the Fermi level rises through the gap of Si": {"HSE06": ["+1", "−1"], "HISS": ["+1", "−1"], "TASK": ["−1"], "r²SCAN": ["+1", "−1"]}, "charge_transition_levels": [{"charges": "+1/−1", "eV": {"HSE06": 0.44, "HISS": 0.62, "TASK": -0.03, "r²SCAN": 0.12}, "against Si": {"in the gap": ["HSE06", "HISS", "r²SCAN"], "under the valence edge": ["TASK"]}, "in_HSE06": {"both_charges_can_be_the_lowest": true, "mass_weighted_distortion_angstrom_root_u": 16.6, "note": "The two charges differ in their bonds, so the distortion and any relaxation energy include that rebonding, which may have a barrier.", "from the edges of Si, eV": {"over_valence": 0.44, "under_conduction": 0.68}, "from the edges of amorphous HfSiO₄, eV": {"over_valence": 3.58, "under_conduction": 2.32}, "eV in a cell of twice the area": 0.5}}], "charge_states": [{"charge": "+1", "formation_energy_eV": {"HSE06": 0.35, "HISS": 0.2, "r²SCAN": 0.63}, "in_HSE06": {"net_spin_moment_mu_B": 0, "atoms": [{"atom": "H235", "bonds_angstrom": {"O164": 0.964}, "iao_charge": 0.42}], "new_bonds_angstrom": {"Hf144–O174": 2.46, "Hf152–O212": 2.08, "O164–H235": 0.96}, "largest_move_of_a_host_atom_angstrom": {"within 5 Å": 0.56, "beyond": 0.64}, "included_correction_for_periodic_images_eV": 0.05, "near_atoms_angstrom": {"H235": [0.0, 0.0, 0.0], "O164": [0.6, 0.74, 0.11], "Si139": [0.05, 2.08, 0.99], "O186": [-0.57, -2.17, -1.04], "O221": [1.44, -0.86, -2.21], "O166": [-1.37, 1.85, 1.72], "Hf152": [2.67, 0.26, -1.1], "Si231": [0.25, -1.89, -2.44], "O153": [-0.13, 3.26, -0.09], "O131": [1.14, 2.31, 2.17], "O167": [-1.21, -2.54, 1.95], "O161": [-1.32, -0.34, 3.24], "O150": [3.24, -1.36, -0.17], "O194": [3.13, 0.13, 1.9], "O190": [-1.05, -1.29, -3.27], "O189": [3.07, 2.11, -0.09], "Hf198": [-2.61, -1.91, -1.89]}}, "change of HSE06's formation energy in a cell of twice the area, eV": -0.1, "higher_forms_without_the_electronic_search": {"r²SCAN": [{"eV_higher": 0.27, "net_spin_moment_mu_B": 0, "new_bonds_angstrom": {"Hf152–O212": 2.41, "O186–H235": 0.98}, "broken_bonds_angstrom": {"O186–Hf198": 2.97}}, {"eV_higher": 0.59, "net_spin_moment_mu_B": 0, "new_bonds_angstrom": {"Hf152–O212": 2.51, "O166–H235": 0.97}}]}}, {"charge": "−1", "formation_energy_eV": {"HSE06": 1.24, "HISS": 1.43, "r²SCAN": 0.86}, "in_HSE06": {"net_spin_moment_mu_B": 0, "atoms": [{"atom": "H235", "bonds_angstrom": {"Si129": 1.475}, "iao_charge": -0.2}, {"atom": "Si129", "bonds_angstrom": {"H235": 1.475, "O167": 1.575, "O163": 1.591, "O161": 1.668}, "bond_angles_degrees": [101.6, 107.7, 110.2, 110.8, 113.2, 113.3], "iao_charge": 1.52, "iao_charge_in_the_clean_stack": 1.73}, {"atom": "O229", "bonds_angstrom": {"Hf230": 1.9, "Hf224": 1.911}, "bond_angles_degrees": [151.1], "iao_charge": -0.7, "iao_charge_in_the_clean_stack": -0.83}], "new_bonds_angstrom": {"Si129–H235": 1.48}, "broken_bonds_angstrom": {"Si129–O229": 3.14}, "largest_move_of_a_host_atom_angstrom": {"within 5 Å": 1.04, "beyond": 0.38}, "included_correction_for_periodic_images_eV": 0.01, "near_atoms_angstrom": {"O164": [0.54, 0.83, 0.14], "H235": [-1.75, -0.24, 0.54], "Hf152": [2.09, 0.37, -0.99], "Si139": [0.07, 2.11, 1.01], "O186": [-0.59, -2.34, -1.14], "Si129": [-1.96, -1.05, 1.76], "O221": [1.37, -0.96, -2.29], "O166": [-1.39, 2.07, 1.72], "O167": [-1.05, -2.34, 1.8], "Si231": [0.23, -2.03, -2.51], "O150": [3.18, -0.99, -0.18], "O153": [0.02, 3.37, -0.01], "O131": [1.13, 2.29, 2.24], "O161": [-1.42, -0.22, 3.1], "O190": [-1.05, -1.38, -3.34], "Hf198": [-2.62, -1.95, -1.86], "O189": [3.16, 2.05, -0.05], "O194": [3.26, 0.18, 2.09], "O163": [-3.51, -1.37, 1.87], "O229": [-3.32, -1.74, 4.5], "Hf224": [-4.88, -1.21, 3.52], "Hf230": [-2.36, -3.01, 5.53]}}, "change of HSE06's formation energy in a cell of twice the area, eV": 0.02, "higher_forms_without_the_electronic_search": {"HSE06": [{"eV_higher": 0.16, "net_spin_moment_mu_B": 0, "new_bonds_angstrom": {"Hf198–H235": 1.88}}], "r²SCAN": [{"eV_higher": 0.2, "net_spin_moment_mu_B": 0, "new_bonds_angstrom": {"Hf198–H235": 1.88}}, {"eV_higher": 0.96, "net_spin_moment_mu_B": 0, "new_bonds_angstrom": {"Si146–H235": 1.71, "Hf152–H235": 1.99}}, {"eV_higher": 1.15, "net_spin_moment_mu_B": 0, "new_bonds_angstrom": {"Hf222–H235": 1.89}}, {"eV_higher": 1.24, "net_spin_moment_mu_B": 0, "new_bonds_angstrom": {"Si139–H235": 1.51, "Hf152–O212": 2.52}}]}}], "charges_tried_and_not_held": {"r²SCAN": {"0": "a hole lay in the stack's own filled states, wholly or in part"}}, "agreement_of_the_functionals": {"formation_energies_of_one_sign": "2 of 2"}, "run_times": ["r²SCAN relaxation in our DFT code, 20 runs (234 to 235 atoms): 92 to 997 s each on 16 vCPUs (AMD EPYC, AMD EPYC 9755, Intel Xeon).", "search of the defect's forms with the learned potential PET-MAD, 2 runs (235 atoms): 330 to 448 s each on 16 vCPUs (AMD EPYC).", "r²SCAN single point with a search for lower states in our DFT code, 3 runs (234 to 235 atoms): 191 to 1,319 s each on 16 vCPUs (AMD EPYC, Intel Xeon).", "r²SCAN rough single points on the proposed forms in our DFT code, 4 runs (235 atoms): 123 to 190 s each on 16 vCPUs (AMD EPYC, Intel Xeon, Intel Xeon 6975P-C).", "relaxations with a learned potential, and not DFT, 4 runs (235 atoms): 9 to 20 s each on one shared H100.", "HSE06 relaxation in our DFT code, 4 runs (234 to 235 atoms): 419 to 695 s each on 16 vCPUs (AMD EPYC).", "HSE06 single point with a search for lower states in our DFT code (234 atoms): 46 s on one H200.", "HSE06 single point with a search for lower states in our DFT code, 2 runs (235 atoms): 1,807 to 3,003 s each on 32 vCPUs (AMD EPYC, Intel Xeon).", "HISS single point with a search for lower states in our DFT code, 2 runs (235 atoms): 1,823 to 1,888 s each on 32 vCPUs (AMD EPYC, AMD EPYC 9755).", "HISS single point with a search for lower states in our DFT code (234 atoms): 94 s on one H100.", "TASK single point with a search for lower states in our DFT code, 3 runs (234 to 235 atoms): 209 to 304 s each on 16 vCPUs (AMD EPYC).", "HSE06 relaxation in our DFT code (468 atoms): 43 s on one H200.", "HSE06 relaxation in our DFT code, 2 runs (469 atoms): 46 to 61 s each on one H100."]}